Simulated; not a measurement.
{"formula": "Y4PdPt5", "space_group": "C2/m", "property": "optical response and colour of a metal", "method": {"name": "r²SCAN", "program": "dft", "known_error": "In our tests on 21 metals, its reflectance near 633 nm missed the measured one by 4 percentage points in the median, but by 19 to 28 in copper, TiN and AuAl₂, and in an earlier test by 38 in VN."}, "notes": ["The spectrum is that of independent particles, without local fields or spin–orbit coupling. The free electrons' damping isn't calculated, but taken as 0.1 eV. The transitions between bands are smeared by 0.1 eV, and their lifetimes, which would smooth peaks and dips, are left out.", "A reflectance is a flat surface's at normal incidence, and the colour is that of its mirror reflection in daylight. They and ε are means over polarisations. The film is free-standing and has that mean ε, and the sunlight is AM1.5G. The sphere is far smaller than the wavelength, and a value for a range is a mean over photon energy.", "The lowest plasmon is taken as the first energy at which ε₁ rises through zero with an ε₂ under 2, or under 5 if that zero is sharp. The strongest peak of energy loss can lie far higher. Over 8 eV ε₁ often grazes zero, so the plasmon can be many eV wide, and another zero could have counted. Its energy hasn't been tested against measurement."], "values": {"unscreened_plasma_energy_of_free_electrons_eV": 3.47, "least_unscreened_plasma_energy_over_polarisations_eV": 3.09, "polarisation_of_plasmon_and_onset": "in the direction in which the crystal conducts best", "lowest_plasmon_eV": 10.86, "interband_onset_eV": null, "reflectance_percent": {"450 nm": 50, "550 nm": 51, "633 nm": 49, "650 nm": 49}, "permittivity_at_633_nm": {"ε1": 2.0, "ε2": 17}, "interband_ε2": {"0.5 eV": 70, "0.75 eV": 51, "1 eV": 32, "1.25 eV": 23, "1.5 eV": 20, "2 eV": 17, "3 eV": 15, "5 eV": 6.9}, "colour_CIELAB": {"L*": 76, "a*": -1, "b*": 0, "C*": 1}, "sunlight_absorbed_by_an_opaque_piece_percent": 44, "daylight_through_a_10_nm_film_percent": 26, "width_of_hyperbolic_range_eV": 0.0, "absorption_of_a_small_sphere_in_water_um2_per_um3": {"400 to 700 nm": 15, "700 to 1350 nm": 6.6}, "mean_interband_ε2_from_800_to_2500_nm": 37}, "structure": {"cell": {"a": 16.773, "b": 4.389, "c": 5.607, "beta": 98.52}, "sites": [["Y", "4i", 0.1708, 0, 0.3274], ["Y", "4i", 0.3901, 0, 0.2045], ["Pd", "2a", 0, 0, 0], ["Pt", "2c", 0, 0, 0.5], ["Pt", "4i", 0.2317, 0, 0.8408], ["Pt", "4i", 0.4397, 0, 0.7266]], "relaxed_in": "r²SCAN", "starting_structure": "a calculated one from the Alexandria database"}, "ground_state": {"method": "r²SCAN", "program": "dft", "energy_above_hull_meV_per_atom": 6, "magnetic_order": "none"}, "notes_on_the_results": {"notes": ["The free electrons' plasma energy is 3.47 eV (3.7 along b, 3.6 at 35° from a and 3.1 at 44° from c). The plasmon is given for light polarised in the direction in which the crystal conducts best. That polarisation's ε₁ first rises through zero at 1.93 eV, but with an ε₂ of 19 that is too damped to count as a plasmon. The lowest zero that is sharp, or has little loss, is the plasmon at 10.86 eV.", "For light polarised in the direction in which the crystal conducts best, the ε₂ of the transitions between bands is already over 1 at 0.3 eV, the lowest energy that is looked at, so no onset is given. A clear window, in which it stays under 1 just above the plasmon, is looked for only where the plasmon lies under 5 eV.", "At 633 nm, by axis, ε is 0.18 + 22i at 10° from c, 0.29 + 20i along b and 5.4 + 11i at 19° from a. Depending on the polarisation, the reflectance runs from 38 to 55%, a contrast of 17 points.", "The absorption of a small sphere of it in water has no strong, clear peak between 0.5 and 5 eV, but rises to 72 μm² per μm³ by 5 eV. The sphere's plasmon needs ε₁ near −3.5 and a small ε₂.", "From 2.02 eV to 4.23 eV, ε₁ is negative for one polarisation and positive for another, and that is the widest of several such stretches. But to count as hyperbolic it has to be larger in size than ε₂ in both, and no such range is 0.05 eV wide. Within that stretch it comes nearest at 2.44 eV, where ε is −4.7 + 17i along b and 7.0 + 13i nearly perpendicular to the bc plane."]}, "run_times": {"this_property": ["r²SCAN single point with independent-particle optics (10 atoms, 288 k-points, 187 bands, k·p interpolation between the k-points): 3.4 min on 4 vCPUs (AMD EPYC)."]}}